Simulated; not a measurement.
{"fragment": "RhCl", "formula": "RhCl", "covered_by": "O*, 6 in the cell, or 6.0 a nm²", "face": "Rh(111)", "about": "Part of a network of reactions for the thermal atomic layer deposition of Rh on itself. The slab was cut from the crystal at rev-vdW-DF2's lattice (a = 3.811 Å), and is 6.6 Å thick, with its lowest 50% of atoms held. In rev-vdW-DF2's tests of this slab with Cl, CO and an adatom, a finer k-mesh than the energies' moved an energy of adsorption by up to 0.01 eV (0.6%), a wider cell (where the site was the same) by 0.04 eV (2.1%), and more held layers by 0.06 eV (3.0%), where the percentages are of those energies' mean size. The clean slab has no moment in rev-vdW-DF2, but r²SCAN+rVV10 has a magnetic state that is 3 meV an atom lower, which isn't used.", "method": "Plane-wave PAW DFT in our DFT code. rev-vdW-DF2 made the structures and vibrations, from starts that learned potentials proposed, and r²SCAN+rVV10, optB88-vdW and RPBE are single points on those structures. optB88-vdW is close kin to rev-vdW-DF2, so their agreement shows little. RPBE has no dispersion, so it binds large fragments too weakly, to the slab and to each other. A star marks what is adsorbed. Energies are electronic, with no zero-point energy unless they say so. PET-MAD ran with D3 dispersion. The slab is Rh64, with its lowest 32 atoms held, in a cell of 1.01 nm² by 22.5 Å, with a dipole correction. Its k-mesh is 2×2 shifted for structures and 3×3 shifted for energies, which are extrapolated from a Gaussian smearing of 0.2 eV. Each energy had a search for lower electronic states. rev-vdW-DF2's also tested for a magnet, and the other methods have spin only where it found one. In a bond or a structure the slab's atoms are marked (s) and the layer's (l), and z is from the slab's highest atom under the layer alone. Atoms count as bonded within 1.22 times the sum of their covalent radii plus 0.1 Å, and hollows of different stacking aren't told apart. Wavenumbers are with the slab held still, so by the reduced mass the stretch of a bond to one of its atoms is too low, by up to about half where that atom is much the lighter. The layer is held still too, so the stretch of a heavy atom's bond to one of its light atoms can be several times too low. The layer's copies are spectators, and whatever the equation names is added to them. Every structure has that same count, which stay whole on the slab but are arranged anew, and its energy is taken against the layer alone, as its own search arranged it, which needn't be the lowest way. What is added can squeeze the spectators into the rest of a small cell, which can cost more than on a wide face at this coverage. Only a metal atom that is added, bare or in a complex, may bond to spectators, and not if one of its ligands is their like. Any other bond to one counts as another species, and so as another step. Whether such a layer would form, or last at a process's temperature, isn't tested here.", "the_layer_alone_in_rev-vdW-DF2": {"copies_by_their_bonds": {"O to 3 Rh": 6}}, "known_errors": ["Against 9 binding energies of H, O and small molecules on Ru, Rh and Ir, derived from measurements, the mean absolute error was 0.33 eV (29% of the mean size) in rev-vdW-DF2, 0.49 (43%) in r²SCAN+rVV10, 0.33 (29%) in optB88-vdW and 0.29 (25%) in RPBE. In rev-vdW-DF2, all of them were too strong. RPBE's error is mostly that of NH₃ and two alkanes, which it binds too weakly or not at all. In rev-vdW-DF2, 7 differences between them of over 0.2 eV (0.61 on average) were 25% off, and 100% had the right sign. So rev-vdW-DF2 missed our pass mark (0.2 eV and 25%, with differences under 50% off and 85% right in sign). Trends between faces are barely tested. No measured case had a halogen, a precursor or a large ligand, or was on Mo or a compound.", "In all 26 whole reactions that were checked against tabulated enthalpies (of metal halides, carbonyls and RuO₄), all four methods put the way from the gaseous precursor to the film too far uphill, by a mean 1.6 to 1.9 eV a molecule (47% to 57% of the mean size). Their spread doesn't show this error, and how it's shared among the steps is unknown.", "That check is of clean faces. Among spectators only two values were checked, water's binding among O on Ru and CO's barrier to burning among O on Rh (with 0.44 of a layer, against the measured 0.5), and the mean absolute error was 0.18 eV (20% of the mean size) in rev-vdW-DF2, 0.33 (37%) in r²SCAN+rVV10, 0.18 (21%) in optB88-vdW and 0.27 (30%) in RPBE. These are too few for a pass.", "A lower arrangement may exist. A fragment that is no step's reactant has seldom had such a start.", "Of 161 random states and tops on covered faces, a search twice as long from another seed found one lower by over 0.1 eV for 29 (18%), by 1.12 eV at most, and only a higher one for 25. It found one for 1 of the 2 that had none.", "In 14 random cases with no spin in the narrower cells, VASP's r²SCAN+rVV10 gave the saddles' heights over their two ends within 0.008 eV of this program's on average (1.0% of their mean size), and 0.04 eV at worst."], "search": "The learned potential PET-MAD relaxed 56 starts, and then 48 changes to the lowest. Another learned potential relaxed the lowest again. DFT relaxed 3 of the proposed structures.", "reaction": "Rh(solid) + HCl(g) → RhCl* + 0.5 H2(g)", "its_energy_eV": {"covered": {"rev-vdW-DF2": 0.36, "r²SCAN+rVV10": 0.25, "optB88-vdW": 0.25, "RPBE": 0.71, "range": "0.46 eV, 117% of their mean size (0.11 eV without RPBE)", "signs": "agree"}, "clean": {"rev-vdW-DF2": 0.24, "r²SCAN+rVV10": 0.11, "optB88-vdW": 0.12, "RPBE": 0.54}}, "rise_from_the_clean_face_eV": {"rev-vdW-DF2": 0.13, "r²SCAN+rVV10": 0.15, "optB88-vdW": 0.13, "RPBE": 0.17, "range": "0.04 eV, 28% of their mean size (0.02 eV without RPBE)", "signs": "agree"}, "in_rev-vdW-DF2": {"bonded": "Rh to 3 Rh; Cl to 1 Rh; Rh to a spectator's O", "bonded_on_the_clean_face": "Rh to 3 Rh; Cl to 1 Rh", "bonds_to_the_slab_Å": {"Rh1–Rh(s)": [2.44, 2.69, 2.69], "Cl2–Rh(s)": [2.43]}, "own_bonds_Å": {"Rh1–Cl2": 2.31}, "bader_charge_e": 0.09, "bader_charges_e": {"Rh1": 0.47, "Cl2": -0.38}, "work_function_eV": {"the_layer_alone": 6.18, "with_it": 5.85}, "wavenumbers_cm-1": "73 101 155 190 197 287", "to_the_nearest_spectators_Å": ["Rh1–O(l) 1.95", "Cl2–O(l) 3.57", "Cl2–O(l) 3.76"], "structure_Å": "Rh1 0.00 0.00 1.86; Cl2 1.70 -1.51 2.25; Rh(s) -0.32 -1.71 -0.19; Rh(s) -1.76 0.61 -0.09; Rh(s) 1.08 0.62 -0.25; Rh(s) 2.31 -1.72 -0.09; O(l) -1.10 1.57 1.51; O(l) 2.23 -4.87 1.14; O(l) 5.03 -0.15 1.15"}, "run_times": ["a search for a fragment's layers with the learned potential PET-MAD (84 atoms): 712 s on 16 vCPUs (AMD EPYC).", "anneals by molecular dynamics, and relaxations with a learned potential, and not DFT (70 atoms): 103 s on one shared H100.", "relaxations with a learned potential, and not DFT, 2 runs (70 to 72 atoms): 1 s each on one shared H100.", "rev-vdW-DF2 relaxation of a slab in our DFT code, 7 runs (70 to 72 atoms): 34 to 304 s each on 16 vCPUs (AMD EPYC, Intel Xeon).", "rev-vdW-DF2 single point on a slab in our DFT code, with a search for lower electronic states, 3 runs (70 to 72 atoms): 15 to 224 s each on 16 vCPUs (AMD EPYC).", "a search for a fragment's poses with the learned potential PET-MAD (66 atoms): 78 s on 16 vCPUs (AMD EPYC).", "a search for a fragment's poses among spectators with the learned potential PET-MAD (72 atoms): 201 s on 16 vCPUs (AMD EPYC).", "r²SCAN+rVV10 single point on a slab in our DFT code, with a search for lower electronic states, 2 runs (70 to 72 atoms): 150 to 369 s each on 16 vCPUs (AMD EPYC, Intel Xeon).", "optB88-vdW single point on a slab in our DFT code, with a search for lower electronic states, 2 runs (70 to 72 atoms): 40 to 65 s each on 16 vCPUs (AMD EPYC, Intel Xeon).", "RPBE single point on a slab in our DFT code, with a search for lower electronic states, 2 runs (70 to 72 atoms): 28 to 45 s each on 16 vCPUs (AMD EPYC, Intel Xeon).", "rev-vdW-DF2 force constants of an adsorbate by finite differences in our DFT code (72 atoms): 156 s on 16 vCPUs (AMD EPYC)."]}